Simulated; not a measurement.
{"formula": "VRhPd", "space_group": "I4mm", "property": "altermagnetism and spin splitting", "method": {"name": "r²SCAN", "program": "dft", "known_error": "Its classing of a given order agreed with a second analysis for all 137 antiferromagnets in our tests, so it is as sure as the calculated order and structure."}, "notes": ["In the calculated order, spins are opposed in half of the V–V pairs at 2.75 Å and in half at 3.89 Å. The real crystal's pattern can be another.", "The remaining notes are on the crystal's structure and ground state.", "A non-collinear magnetic order, of which none was calculated, may be lower.", "r²SCAN can give a metal moments that are too large, or that the real one lacks, and can choose the wrong order."], "caution": "The crystal's structure or ground state is in some doubt; see the notes after the results.", "structure": {"cell": {"a": 2.752, "c": 11.119}, "sites": [["V", "2a", 0, 0, 0], ["Rh", "2a", 0, 0, 0.3525], ["Pd", "2a", 0, 0, 0.6661]], "relaxed_in": "r²SCAN", "starting_structure": "a calculated one from the Alexandria database"}, "values": {"is_altermagnet": false, "largest_spin_moment_within_a_sphere_μB": 0.85}, "ground_state": {"method": "r²SCAN", "program": "dft", "energy_above_hull_meV_per_atom": 67, "magnetic_order": "antiferromagnetic"}, "notes_on_the_results": {"notes": ["It isn't an altermagnet, since a translation takes one spin's atoms to the other's, which makes the two spins' bands the same at every k-point. None of the orders that were searched is one.", "The remaining notes are on the crystal's structure and ground state.", "In its magnetic order, a distortion strains the crystal by up to 0.2% and shifts atoms by up to 0.02 Å, which is averaged out in the structure that is given."]}}